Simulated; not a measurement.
{"formula": "CaBi2O4", "space_group": "C2/m", "property": "point defect", "of": {"defect": "Pb on Bi's site"}, "method": {"name": "r²SCAN supercell at one k-point, searched from several starting structures in PBEsol, relaxed in VASP, given its energies by single points in our DFT code, corrected for its size, and set against HSE06's band edges", "program": "VASP 6.6.1 for the supercells' structures, with our DFT code for their energies, our DFT code for the band edges and the permittivity, and pydefect 0.10.1 for the correction", "known_error": "Twenty-four acceptors' levels were 0.26 eV from measured ones on average, and mostly too deep, and localised holes were up to 0.8 eV too deep; formation energies were 0.5 eV off for Schottky and Frenkel pairs, nearly all in halides, and a like calculation of neutral oxygen vacancies was 0.8 eV off. All those tests but the oxygen vacancies' had VASP's energies for the supercells, and not our DFT code's. The cells weren't relaxed again in our DFT code, which would usually change the energies only slightly."}, "notes": ["Charges from +1 to −1 were calculated, in a supercell of 56 atoms whose images lie 9.7 Å apart. There, at one mean-value k-point, away from Γ, VASP relaxed eight defect structures with PBEsol, and then, with r²SCAN, the best at each charge that the defect held. A relaxation stops, often at its first step in the second functional, once it is predicted to gain under 4 meV more in the first or 8 meV in the second, and that gain is counted. One that runs out of steps may have up to 50 meV left. The size correction (after Kumagai and Oba) uses a static permittivity of 7 to 43 by axis.", "Spin–orbit coupling is left out, and could move a level in the 6p shell of Pb by half an eV or more, though hardly one in its 6s shell."], "caution": "Some of these results are doubtful; see the notes after them.", "values": {"host_band_gap_eV": 2.91, "stable_charges": [1, 0, -1], "transition_levels": [{"charges": "+1/0", "above_valence_band_eV": null, "below_conduction_band_eV": null}, {"charges": "0/-1", "above_valence_band_eV": 1.16, "below_conduction_band_eV": 1.75, "kind": "hole localised at the defect"}], "formation_energy_with_fermi_level_at_valence_band_top_eV": {"+1": 0.11, "0": 0.95, "-1": 2.12}, "formation_energy_with_fermi_level_in_mid_gap_eV": 0.66, "growth_for_these_energies": {"favours_the_defect": "most", "chemical_potentials_from_elements_at_0_K_eV": {"Pb": -1.4, "Bi": -1.56}, "in_equilibrium_with": ["the phases into which the crystal would decompose, in its place", "O₂ gas at 1000 K and 1 bar", "solid Bi₂O₃ from the Materials Project", "solid PbO from the Materials Project"]}, "unpaired_electrons": {"+1": 0, "0": 1, "-1": 0}}, "structure": {"cell": {"a": 11.241, "b": 3.519, "c": 6.653, "beta": 112.82}, "sites": [["Ca", "2a", 0, 0, 0], ["Bi", "4i", 0.2131, 0, 0.7294], ["O", "4i", 0.1831, 0, 0.3236], ["O", "4i", 0.368, 0, 0.0434]], "relaxed_in": "r²SCAN", "starting_structure": "a calculated one from the Alexandria database"}, "ground_state": {"method": "r²SCAN", "program": "our DFT code", "energy_above_hull_meV_per_atom": 27, "magnetic_order": "none"}, "notes_on_the_results": {"notes": ["Aligned by the mean electrostatic potential, HSE06's valence-band top lies 0.47 eV below r²SCAN's, and its conduction-band bottom 0.25 eV above r²SCAN's, whose gap is 2.19 eV with the supercell's settings. These values leave out spin–orbit coupling, which narrows the ground state's gap by 0.07 eV. Unless it is said below, a deep level stays put while those edges move, so its depth changes by that edge's shift.", "The formation energies and levels are from single points in our DFT code with r²SCAN, at the same k-point, on the structures that VASP relaxed: the perfect cell's and the defect's at charges of +1, 0 and −1, and also as the trapped hole distorts it. The elements' energies are our DFT code's too, as the chemical potentials are. The structures, the spins, the orbitals that decide which states count and the relaxation that follows a capture are VASP's. So are r²SCAN's own gap and band edges above, and the energy by which the perfect crystal traps a carrier, which therefore compares only roughly with the energies here.", "The level (+1/0) isn't settled, since if the localised hole comes out too deep, it comes out too near the valence band. The crossing (+1/−1) doesn't depend on that, and lies 1.00 eV above the valence-band top. At the level (0/−1) the hole is localised on a single Pb (one with 4 O neighbours). Its energy is taken from the orbital that it empties, in the distorted cell with that orbital filled, since r²SCAN would spread it out, and moves with the valence-band top from r²SCAN to HSE06. In our tests holes that spread this far over their neighbours came out 0.2 to 0.3 eV too deep in a cell of the usual size.", "At a charge of −1, it has 6 O at 2.35 to 2.76 Å, where Bi had 6 O at 2.14 to 2.70 Å. At a charge of +1, it has 6 O at 2.16 to 2.38 Å, where Bi had 4 O at 2.14 to 2.59 Å. At a charge of 0 the defect has the localised hole. 32% of its orbital is on one Pb, with 57% in all on six O nearby. The Pb's 4 bonds to O, of 2.35 to 2.57 Å, shorten by between 0.04 and 0.13 Å.", "These energies put the crystal 14 meV per atom above its competing phases of other formulas, which is within the functional's error, so it is taken as level with them, which narrows the chemical potentials' range or fixes them.", "The following capture's numbers are only for information, and aren't settled, since the carrier is loosely trapped, and in GaN such a one's emission came out 0.8 eV too low. At a charge of 0 the defect can capture an electron from the conduction-band bottom, which frees 1.75 eV. The atoms then move, by 2.8 amu^½ Å in mass-weighted distance, and give 0.90 eV to phonons, so the emission peaks at 0.85 eV. Of that relaxation, 0.38 eV is the correction for the cell's size, mostly for the ions' polarisation beyond it. The motion and its forces are only those within the cell. By the forces that set off that motion, the phonons' mean energy is 52 meV, and so the Huang–Rhys factor is 17. That makes the band 0.51 eV wide at half its height in the cold, and 0.58 eV at 300 K. The two states' parabolas cross 0.20 eV up, which is the classical barrier to capture without light. Any error in HSE06's gap passes into these energies.", "By this method a hole also traps itself in the perfect crystal, by 0.43 eV, so no more than the rest of its depth binds it to the defect.", "These numbers aren't settled, and are only for information. Counted from the valence-band top, the runs put the level (+1/0) at 0.84 eV.", "O₂ is taken as no richer than at 1000 K and 1 bar, and all else is at 0 K. With the Fermi level less than 0.80 eV below the conduction-band bottom its energy is below zero, so it would form until it had pushed the Fermi level back.", "The charge 0 is stable by only 0.16 eV, which is within this method's error, so it may not be stable at all. Only the nearest neighbours are listed, so longer bonds may be left out. In such a compound of Bi, HSE06's gap may be too wide as well as too narrow, and the levels' depths err with it. The edges' error also passes into the formation energies of charged states, and of those with a shallow or localised carrier.", "The remaining notes are on the crystal's structure and ground state.", "The crystal lies 27 meV per atom above another structure of this formula, one from the Materials Project in space group C2/c.", "Without spin–orbit coupling, a wide gap in r²SCAN of an oxide of Bi is typically within about 10% of the measured edge of absorption."]}, "run_times": {"this_property": ["Our DFT code, r²SCAN single point (7 atoms, 80 k-points): 6 s on 4 vCPUs (AMD EPYC).", "Our DFT code, HSE06 single point with band energies (7 atoms, 80 k-points, bands at 2 k-points): 36 s on 16 vCPUs (AMD EPYC).", "Our DFT code, r²SCAN single point with band energies (7 atoms, 225 k-points, bands at 4 k-points): 9 s on 4 vCPUs (AMD EPYC).", "Our DFT code, r²SCAN DFPT Γ-point phonons, permittivity and Born charges with their ground state (7 atoms, 120 k-points, further k-points of its own for the field's response): 20 s on 16 vCPUs (AMD EPYC).", "pydefect, finite-size charge corrections, 15 runs: 2 to 6 s each on 4 vCPUs, summing to 42 s.", "Our DFT code, r²SCAN single point, 5 runs (56 atoms, 1 k-point): from 23 s to 75 s (spin-polarised) on 4 vCPUs (Intel Xeon), summing to 3.6 min.", "Our DFT code, r²SCAN single point with band energies (7 atoms, 225 k-points, bands at 18 k-points): 19 s on 4 vCPUs (Intel Xeon).", "Its runs, timed or not, include those on the perfect crystal, and any on an element, but not those behind its hull of competing phases."]}}